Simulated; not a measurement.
{"formula": "Mo5Mn", "space_group": "Cmmm", "property": "optical response and colour of a metal", "method": {"name": "r²SCAN", "program": "dft", "known_error": "In our tests on 21 metals, its reflectance near 633 nm missed the measured one by 4 percentage points in the median, but by 19 to 28 in copper, TiN and AuAl₂, and in an earlier test by 38 in VN."}, "notes": ["The spectrum is that of independent particles, without local fields or spin–orbit coupling. The free electrons' damping isn't calculated, but taken as 0.1 eV. The transitions between bands are smeared by 0.1 eV, and their lifetimes, which would smooth peaks and dips, are left out.", "A reflectance is a flat surface's at normal incidence, and the colour is that of its mirror reflection in daylight. They and ε are means over polarisations. The film is free-standing and has that mean ε, and the sunlight is AM1.5G. The sphere is far smaller than the wavelength, and a value for a range is a mean over photon energy. The dip is the lowest clear local minimum from 390 to 750 nm, and its place is only rough.", "These are the figures of the magnetic order that is given, and can change much with that order. The plasma energy and colour can be far off if the moments are false.", "The lowest plasmon is taken as the first energy at which ε₁ rises through zero with an ε₂ under 2, or under 5 if that zero is sharp. The strongest peak of energy loss can lie far higher. Over 8 eV ε₁ often grazes zero, so the plasmon can be many eV wide, and another zero could have counted. Its energy hasn't been tested against measurement.", "The remaining notes are on the crystal's structure and ground state.", "r²SCAN can give a metal moments that are too large, or that the real one lacks, and can choose the wrong order."], "values": {"unscreened_plasma_energy_of_free_electrons_eV": 5.76, "least_unscreened_plasma_energy_over_polarisations_eV": 4.9, "polarisation_of_plasmon_and_onset": "along a", "lowest_plasmon_eV": 10.89, "interband_onset_eV": null, "reflectance_percent": {"450 nm": 56, "550 nm": 61, "633 nm": 64, "650 nm": 65}, "permittivity_at_633_nm": {"ε1": -6.1, "ε2": 32}, "dip_in_reflectance": {"wavelength_nm": 440, "reflectance_percent": 56}, "interband_ε2": {"0.5 eV": 86, "0.75 eV": 66, "1 eV": 56, "1.25 eV": 53, "1.5 eV": 45, "2 eV": 30, "3 eV": 25, "5 eV": 17}, "plasmonic_quality_−ε1/ε2_at_633_nm": 0.19, "colour_CIELAB": {"L*": 82, "a*": 1, "b*": 4, "C*": 5}, "sunlight_absorbed_by_an_opaque_piece_percent": 33, "daylight_through_a_10_nm_film_percent": 15, "width_of_hyperbolic_range_eV": 0.0, "absorption_of_a_small_sphere_in_water_um2_per_um3": {"400 to 700 nm": 9.8, "700 to 1350 nm": 3.0}, "mean_interband_ε2_from_800_to_2500_nm": 59}, "structure": {"cell": {"a": 4.4, "b": 13.201, "c": 3.15}, "sites": [["Mo", "2a", 0, 0, 0], ["Mo", "4i", 0, 0.3327, 0], ["Mo", "4j", 0, 0.1635, 0.5], ["Mn", "2c", 0.5, 0, 0.5]], "relaxed_in": "r²SCAN", "starting_structure": "a calculated one from the Alexandria database"}, "ground_state": {"method": "r²SCAN", "program": "dft", "energy_above_hull_meV_per_atom": 67, "magnetic_order": "ferromagnetic"}, "notes_on_the_results": {"notes": ["The free electrons' plasma energy is 5.76 eV (6.2 along a, 4.9 along b and 6.1 along c). The plasmon is given for light polarised along a, where the crystal conducts best. That polarisation's ε₁ first rises through zero at 2.53 eV, but with an ε₂ of 23 that is too damped to count as a plasmon. The lowest zero that is sharp, or has little loss, is the plasmon at 10.89 eV.", "For light polarised along a, the ε₂ of the transitions between bands is already over 1 at 0.3 eV, the lowest energy that is looked at, so no onset is given. A clear window, in which it stays under 1 just above the plasmon, is looked for only where the plasmon lies under 5 eV.", "At 633 nm, depending on the polarisation, it reflects 63% along a, 65% along b and 65% along c, a contrast of 2 points.", "The absorption of a small sphere of it in water has no strong, clear peak between 0.5 and 5 eV, but rises to 26 μm² per μm³ by 5 eV. The sphere's plasmon needs ε₁ near −3.5 and a small ε₂.", "From 2.53 eV to 3.09 eV, ε₁ is negative for one polarisation and positive for another, and that is the widest of several such stretches. But to count as hyperbolic it has to be larger in size than ε₂ in both, and no such range is 0.05 eV wide. Within that stretch it comes nearest at 2.65 eV, where ε is 1.9 + 22i along a, −0.02 + 26i along b and −1.9 + 23i along c."]}, "run_times": {"this_property": ["r²SCAN single point with independent-particle optics (6 atoms, 972 k-points, 105 bands, k·p interpolation between the k-points, spin-polarised): 3.5 min on 4 vCPUs (Intel Xeon)."]}}